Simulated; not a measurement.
{"formula": "Sr3Sn2As4", "space_group": "P2_1/c", "property": "spin–orbit splittings at the band edges", "method": {"name": "r²SCAN with spin–orbit coupling", "program": "dft", "known_error": "In our tests on 11 semiconductors with no atom heavier than tellurium, r²SCAN's split-off energies were typically 5% under the measured ones (in Carrier and Wei, arXiv:cond-mat/0403409), while its gaps are usually too narrow, and its spin splittings have had only one test against measurement (Sakano et al., arXiv:1205.3005)."}, "notes": ["The bands, and so the gap, were made self-consistent with spin–orbit coupling, with no atom moved.", "The crystal has an inversion, which with time reversal keeps every level twofold, so no band's spins are split.", "Coordinates of k are in the reciprocal axes of the conventional cell."], "caution": "The crystal's structure or ground state is in some doubt; see the notes after the results.", "values": {"r²SCAN_gap_without_the_coupling_eV": 0.94, "r²SCAN_gap_with_the_coupling_eV": 0.91, "valence_top_at": "Γ", "conduction_bottom_at": "near k = (0.48, 0, −0.52)", "valence_spin_splitting_meV": 0, "valence_spin_splitting_coefficient_α_eV_Å": 0, "conduction_spin_splitting_meV": 0, "conduction_spin_splitting_coefficient_α_eV_Å": 0}, "structure": {"cell": {"a": 7.716, "b": 19.201, "c": 7.724, "beta": 111.97}, "sites": [["Sr", "4e", 0.2119, 0.1824, 0.009], ["Sr", "4e", 0.2592, 0.0607, 0.511], ["Sr", "4e", 0.263, 0.5615, 0.5058], ["Sn", "4e", 0.2069, 0.6223, 0.0288], ["Sn", "4e", 0.3206, 0.7436, 0.9102], ["As", "4e", 0.0045, 0.0544, 0.7588], ["As", "4e", 0.0227, 0.6826, 0.2224], ["As", "4e", 0.4745, 0.1949, 0.7721], ["As", "4e", 0.4913, 0.0634, 0.2464]], "relaxed_in": "r²SCAN+rVV10", "starting_structure": "a calculated one from the Materials Project"}, "ground_state": {"method": "r²SCAN+rVV10", "program": "dft", "energy_above_hull_meV_per_atom": 0, "magnetic_order": "none"}, "notes_on_the_results": {"notes": ["Without the coupling, neither edge is a threefold level that lies clear of the other bands, so no split-off energy is given.", "The remaining notes are on the crystal's structure and ground state.", "Learned potentials relaxed some other structures of this formula and put them higher, and DFT didn't calculate them, so one may still be lower.", "At its size, the gap in r²SCAN+rVV10 is typically 20 to 40% too narrow, by our tests, and can be under half the real one."]}, "run_times": {"this_property": ["r²SCAN single point (36 atoms, 10 k-points): 37 s on 4 vCPUs (AMD EPYC).", "r²SCAN single point (36 atoms, 48 k-points): 28 s on 16 vCPUs (AMD EPYC).", "r²SCAN single point with band energies, 2 runs (36 atoms, 24 k-points): 40 s (bands at 10 k-points) and 82 s (bands at 63 k-points) on 16 vCPUs (AMD EPYC).", "r²SCAN+SOC single point with band energies (36 atoms, 20 k-points, with a search for the band edges over many further k-points): 2.2 min on 16 vCPUs (AMD EPYC).", "Together these used 78 vCPU-minutes."]}}